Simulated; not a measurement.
{"property": "adsorption energy", "adsorbate": "AlMe3", "adsorbate_name": "trimethylaluminium", "adsorbate_formula": "C3H9Al", "surface": "Cu(100), with half a layer of Cl in fourfold hollows (c(2×2))", "series": ["Adsorption of the methylaluminium chlorides on Cu(100), with half a layer of Cl in fourfold hollows (c(2×2)), changing the number of Cl", "Adsorption of compounds of Al on Cu(100), with half a layer of Cl in fourfold hollows (c(2×2)), changing the ligands"], "definition": "The energy of the slab with one adsorbate, less those of the relaxed clean slab and the free adsorbate, so that a negative one means binding. It has no zero-point, thermal or spin–orbit term.", "method": "Plane-wave PAW DFT, with a dipole correction and Gaussian smearing of 0.2 eV, extrapolated to none. r²SCAN+rVV10 relaxed the slabs at a cutoff of 570 eV with a shifted 2×2 mesh, and their energies are single points with a shifted 4×4 mesh. rev-vdW-DF2 and vdW-DF2 each relaxed the lowest structure and its references again, with no search of its own (so a looser form may be lower in it) and with the slab scaled to its own lattice, at 510 eV (570 for vdW-DF2). The free adsorbate is in a box, at Γ with 0.01 eV of smearing, relaxed from a conformer that the learned potential OrbMol chose. The DFT code's cutoffs are the middle of a smooth edge, and its single points have its search for lower electronic states. The slab's runs have no spin.", "slab": "The slab was cut from the bulk crystal, with 4 atomic layers. The lowest 2 are held at the bulk's places. Its cell has 64 Cu and 8 Cl, and one adsorbate on one side, which is 0.99 per nm².", "search": "The learned potential PET-MAD with D3 and another learned potential proposed poses from 240 starts and 48 further moves. DFT took a few steps in 10 trials, and went on to relax 5. The search was for the whole molecule, and didn't look for its reactions, whose products may lie much lower. Starts were put in contact, so a barrier may lie between the gas and a structure here.", "known_errors": "This sort of face wasn't checked against measurements. On others r²SCAN+rVV10 mostly bound small adsorbates too strongly, with mean errors of 23% for atoms, radicals and CO on bare metals, 31% for other molecules there and 41% on bare conducting compounds. Against the RPA on its own structures, on Cu, Ru, Mo and TiN, r²SCAN+rVV10 bound molecules more strongly by 0.42 eV on average (44%, in 38 cases), and atoms and radicals by 0.45 eV (12%, in 17). rev-vdW-DF2 did so by 21% and 13%. In 70 random cases, two searches that were at least as thorough as this one differed by over 0.05 eV in five (by up to 1.2 eV, or about 50%), and in a sixth only one of them found a minimum with the molecule whole. So a lower structure is missed in a few per cent or more. In 25 cases, 1.3 to 2 times the area moved the energy by 0.02 eV on average (1%), and 0.19 at most. On ten metallic faces two more held layers moved CO's and O's energies by 0.06 eV on average (2%), and by 0.13 at most.", "notes": ["The energies count from a single molecule, but its vapour can be largely dimers or larger clusters, from which it would bind less strongly."], "doubts": ["Some of these results are doubtful; see the notes after them."], "adsorption_energy_eV": {"r²SCAN+rVV10": -0.51, "rev-vdW-DF2": -0.46, "vdW-DF2": -0.46}, "agreement": "The 3 functionals agree on the sign. They span 0.05 eV, or 10% of r²SCAN+rVV10's value.", "the_same_from_half_of_Al2Me6_eV": {"r²SCAN+rVV10": 0.05, "rev-vdW-DF2": -0.02, "vdW-DF2": -0.24}, "log10_of_the_desorption_rate_per_s": {"about": "Only an estimate, which takes the binding energy for the barrier. Its prefactor of 1e16 per second is assumed, and could be off by two or three powers of ten. Each 0.1 eV of error in the energy is about another, and r²SCAN+rVV10 mostly binds too strongly, so the true rate is probably higher, and may lie outside the range. A reaction may come first.", "150 °C": {"r²SCAN+rVV10": 10, "range_over_the_functionals": [10, 11]}, "300 °C": {"r²SCAN+rVV10": 12, "range_over_the_functionals": [12, 12]}}, "in_r²SCAN+rVV10": {"geometry": {"about": "A bond here is a distance within 0.4 Å of the sum of two covalent radii, or 0.3 Å with H, and a partial one within about 0.7 Å.", "binding": "Its Al is near enough to the surface's Cl for a long or partial bond.", "bonds_to_the_surface": {"adsorbate Al (which had bonds to 3 C) to surface Cl (which had bonds to 4 Cu)": {"ang": [2.75], "bond_index_ICOBI": [0.22]}}, "height_of_its_lowest_Al_over_the_outermost_Cl_ang": 2.76, "angles_free_and_adsorbed_deg": {"at its bonded Al": [[120.0, 120.0, 120.0], [118.1, 119.9, 120.4]]}, "largest_move_in_the_slab_but_for_H_ang": {"Cl": 0.03}, "shortest_distance_to_its_periodic_images_ang": 5.36}, "parts_of_the_energy_eV": {"straining_the_slab": 0.01, "straining_the_adsorbate": 0.03, "between_its_periodic_images_without_the_slab": 0.0, "joining_the_two_in_those_shapes": -0.55}, "rVV10's_term_within_the_whole_eV": -0.32, "bader_charges_e": {"net_on_the_adsorbate's_atoms": 0.02, "at_its_closest_bonds_before_and_after": {"adsorbate Al (which had bonds to 3 C)": [2.35, 2.36], "surface Cl (which had bonds to 4 Cu)": [-0.54, -0.61]}}, "dipole_of_the_free_adsorbate_debye": 0.0, "work_function_clean_and_covered_eV": [5.36, 5.64], "other_relaxed_structures": [{"binding": "It is split into C2H6AlCl (with Cl from the slab, with no bond to the surface) and CH3 (bonded to the surface's Cu). Within the adsorbate 1 Al–C bond opened. Within the slab 4 Cu–Cl bonds opened.", "energy_from_the_same_zero_eV": -0.26}], "structure": {"about": "In Å, from the slab's nearest atom, with z along the outward normal.", "cell_ang": [[10.07, 0.0, 0.0], [0.0, 10.07, 0.0], [0.0, 0.0, 28.0]], "adsorbate": ["Al -0.23 -0.31 2.72", "C -2.12 0.22 2.78", "H -2.26 1.30 2.77", "H -2.59 -0.16 3.70", "H -2.69 -0.19 1.95", "C 0.19 -2.22 2.74", "H -0.20 -2.75 1.87", "H -0.27 -2.71 3.62", "H 1.27 -2.43 2.79", "C 1.18 1.01 3.06", "H 2.14 0.72 2.62", "H 0.93 2.01 2.70", "H 1.36 1.11 4.14"], "nearest_atoms_of_the_slab": ["Cl 0.00 0.00 0.00", "Cl 0.00 -5.04 -0.04", "Cl -2.52 -2.52 -0.04", "Cl -5.04 0.01 -0.03", "Cl -2.51 2.52 -0.04", "Cl 2.52 -2.51 -0.04", "Cl 2.52 2.52 -0.04", "Cu -1.26 -3.77 -1.68", "Cu -3.77 -1.25 -1.68", "Cu 1.26 -3.77 -1.68"]}}, "as_the_other_functionals_relaxed_it": {"rev-vdW-DF2": {"lattice_longer_by_percent": 1.3, "distance_from_its_Al_to_Cl_ang": 2.8}, "vdW-DF2": {"lattice_longer_by_percent": 5.4, "distance_from_its_Al_to_Cl_ang": 2.9}}, "orbital_levels_from_the_vacuum_eV": {"about": "An empty level within 1.2 eV of the vacuum is left out.", "r²SCAN+rVV10": {"free_adsorbate": {"highest_filled": -6.51}}}, "notes_on_the_results": {"doubts": ["In vdW-DF2 an atom of the slab far from the adsorbate moved by 0.2 Å, so that value may depend on the size of the cell, and compare two forms of the slab."]}, "runs_below": "They are those on the slab with its adsorbate, and any that ran out of memory. The references' had like inputs, and are left out with their warnings. The first steps were stopped after six on purpose, which the DFT code can call a failure.", "run_times": ["relaxations with a learned potential, and not DFT (85 atoms): 27 s on one shared H100.", "search for poses with the learned potential PET-MAD-S 1.6.0 and D3 (85 atoms): 902 s on 16 vCPUs (Intel Xeon).", "r²SCAN+rVV10 first steps from several poses in the DFT code, 3 runs (85 atoms): 575 to 1,421 s each on 8 vCPUs (AMD EPYC, Intel Xeon).", "r²SCAN+rVV10 relaxation, 5 runs (85 atoms): 122 to 541 s each on 8 vCPUs (AMD EPYC, Intel Xeon).", "r²SCAN+rVV10 single point, 5 runs (85 atoms): 334 to 1,304 s each on 16 vCPUs (AMD EPYC, Intel Xeon).", "rev-vdW-DF2 relaxation (85 atoms): 535 s on 8 vCPUs (AMD EPYC).", "rev-vdW-DF2 single point (85 atoms): 99 s on 16 vCPUs (AMD EPYC).", "vdW-DF2 relaxation (85 atoms): 836 s on 8 vCPUs (AMD EPYC).", "vdW-DF2 single point (85 atoms): 177 s on 16 vCPUs (AMD EPYC).", "run in the DFT code that needed more memory: 50 s on 8 vCPUs (AMD EPYC)."]}